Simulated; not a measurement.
{"series": "Joins of Ru(0001) and Rh(111)", "what_changes": "the share of the two first planes' atoms that have changed places", "about": "These values are gathered from the members' own records, and the series may have further members that aren't given here. A pair of members is compared in the methods that have both. The methods disagree on it if two put it in opposite orders, each by more than any stated margin, and it's otherwise too close to tell if one is within that margin. Signs are counted likewise. A percentage is null where the mean size is within the margin. Agreement between methods doesn't show that they're right.", "quantities": [{"quantity": "the specific resistance at 300 K, in fΩ m²", "methods_and_checks": ["Landauer transmission at zero bias between perfect leads, by plane-wave DFT, with every method on one structure. The value is 1/G − (1/G₁ + 1/G₂)/2, where G₁ and G₂ are the ballistic conductances of the two leads alone. This method missed its lab check. On sharp joins of 27 pairs of elemental metals, the main method differed from the resistances measured in cold, mostly sputtered multilayers by a factor of 1.8 on average, with 16 too high, and several off by over threefold. A magnet counted by a quarter of the sum of its two spins' resistances. Without the 4 pairs that mix most in those samples the mean factor was 1.6. Where two pairs' measurements differ by over 75%, it ordered them rightly 83% of the time. Through a layer of h-BN it was many orders of magnitude under the one measurement, whose transferred sheet may not have been in clean contact. We found no usable measurement for a conducting liner, a residue or a compound's join."], "members": [{"member": "none", "note": "4:4 cells of Ru:Rh, with their closest rows 0° apart and strains of up to 0.3%.", "r²SCAN": 0.34, "PBEsol": 0.341, "LAK": 0.353}, {"member": "about 25%", "note": "8:8 cells of Ru:Rh, with their closest rows 0° apart and strains of up to 0.3%. Other samples, in r²SCAN: 0.303 (0.00 J/m² higher) and 0.305 (0.02 J/m² higher).", "r²SCAN": 0.308, "PBEsol": 0.306, "LAK": 0.317}, {"member": "about 50%", "note": "8:8 cells of Ru:Rh, with their closest rows 0° apart and strains of up to 0.3%. Other samples, in r²SCAN: 0.324 (0.02 J/m² higher) and 0.327 (0.04 J/m² higher).", "r²SCAN": 0.306, "PBEsol": 0.306, "LAK": 0.313}], "agreement": {"margin": 0.02, "all methods": {"on_each_member's_sign": {"agree": 3, "disagree": 0}, "on_each_pair's_order": {"agree": 2, "disagree": 0, "too_close_to_tell": 1}}, "PBEsol against r²SCAN": {"on_each_member's_sign": {"agree": 3, "disagree": 0}, "on_each_pair's_order": {"agree": 2, "disagree": 0, "too_close_to_tell": 1}, "mean_difference": -0.000333, "mean_absolute_difference_as_percent_of_the_mean_size": 0.3, "mean_absolute_difference_in_changes_between_members_as_percent_of_their_mean_size": 8.8}, "LAK against r²SCAN": {"on_each_member's_sign": {"agree": 3, "disagree": 0}, "on_each_pair's_order": {"agree": 2, "disagree": 0, "too_close_to_tell": 1}, "mean_difference": 0.00967, "mean_absolute_difference_as_percent_of_the_mean_size": 3.0, "mean_absolute_difference_in_changes_between_members_as_percent_of_their_mean_size": 17.6}}}, {"quantity": "the work of adhesion (the least, where several interfaces were parted), in J/m²", "methods_and_checks": ["Plane-wave DFT, at 0 K, with the other methods as single points. Works of adhesion missed our lab check, on 12 similar pairs, nearly all with Cu. Clean cells at 0 K differed from the measurements, most of which were made hot, by 99% of their size on average (10 too high)."], "members": [{"member": "none", "note": "4:4 cells of Ru:Rh, with their closest rows 0° apart and strains of up to 0.3%.", "r²SCAN": 5.08, "PBEsol": 5.5, "RPBE": 4.25}, {"member": "about 25%", "note": "8:8 cells of Ru:Rh, with their closest rows 0° apart and strains of up to 0.3%.", "r²SCAN": 5.09, "PBEsol": 5.52, "RPBE": 4.25}, {"member": "about 50%", "note": "8:8 cells of Ru:Rh, with their closest rows 0° apart and strains of up to 0.3%.", "r²SCAN": 5.06, "PBEsol": 5.49, "RPBE": 4.22}], "agreement": {"margin": 0.05, "all methods": {"on_each_member's_sign": {"agree": 3, "disagree": 0}, "on_each_pair's_order": {"agree": 0, "disagree": 0, "too_close_to_tell": 3}}, "PBEsol against r²SCAN": {"on_each_member's_sign": {"agree": 3, "disagree": 0}, "on_each_pair's_order": {"agree": 0, "disagree": 0, "too_close_to_tell": 3}, "mean_difference": 0.427, "mean_absolute_difference_as_percent_of_the_mean_size": 8.4, "mean_absolute_difference_in_changes_between_members_as_percent_of_their_mean_size": null}, "RPBE against r²SCAN": {"on_each_member's_sign": {"agree": 3, "disagree": 0}, "on_each_pair's_order": {"agree": 0, "disagree": 0, "too_close_to_tell": 3}, "mean_difference": -0.837, "mean_absolute_difference_as_percent_of_the_mean_size": 16.5, "mean_absolute_difference_in_changes_between_members_as_percent_of_their_mean_size": null}}}]}